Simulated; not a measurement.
{"material": "amorphous SiO₂/largely crystalline HfO₂ with an oxide layer of Zr, at 3.6×10¹⁴ cations/cm²", "family": "thinner and thicker dipole layers between amorphous silica and largely crystalline hafnia", "design": {"dopant": "Zr", "codopant": null, "share": 50, "cations": 4}, "added_cations_1e14_per_cm2": {"Zr": 3.63}, "method": "Learned potentials made this structure. NEP89 quenched the two films, and PET-MAD relaxed them, and then, with every mass set to 25 u, melted the middle of the stack at 5000 K, held it at 3200 K for 4.5 ps, cooled it to 1400 K in 9 ps and then to 100 K, and relaxed it. r²SCAN at 500 eV (PAW, Γ point, dipole correction) then relaxed it for up to 12 steps, towards 0.12 eV/Å. Atoms tagged 0 stayed where the potentials put them, and those tagged 2 moved as one body. The undoped stacks' and crystalline oxides' values were calculated beforehand in the DFT code, with the same PAW files. A threshold shift is the vacuum step of a blank, which is the same stack with a layer of HfO₂, less this stack's. The blank's layer has as many cations as this one. What HSE06 adds to the blank is taken from a blank with eight. No cell was tested for whether bonds still join the silica to the hafnia.", "check_against_measurements": "At this dose the method failed its check. With La, Al and Y, mean shifts from the blank were 0.165 V off, where predicting no shift gives 0.166, though the three came out in the measured order. From the stack with no layer, which wasn't the check's zero, they were 0.05 V off. The measured values were interpolated or scaled from other doses, and the other elements and quantities are unchecked at this one. No measured shift was compared for Zr.", "limits": "There is no silicon channel, gate metal or fixed charge, and the layer was put at the interface by hand. The potentials have no explicit long-range electrostatics. PET-MAD's energies favour large dipoles more than r²SCAN's do, so it probably exaggerates differences between layers. The slab's free faces can set its gap. The melt's height is fixed by an assumed volume for each oxide, which the added thickness mostly repeats.", "note": "This is one small glass. Its step scatters from glass to glass by 0.6 to 1.2 V, depending on the layer, so only the mean of many is a prediction. A state's shares are as the DFT code divides it among the atoms, and another division would give other shares.", "zero_of_the_shifts": "The blank only adds HfO₂ to HfO₂, which should shift nothing, yet its vacuum step lies 0.21 ± 0.05 V from that of the stack with no layer, for an unknown cause. So the zero of these shifts is unsure by about that much, and those from the blank were mostly more negative than the measured ones. This layer's mean shift is negative from the blank and positive from the stack with no layer, so the calculation doesn't show which way it moves a threshold.", "threshold_shift_of_all_cells_V": {"mean": -0.005, "standard_error": 0.066, "cells": 126, "mean_from_the_stack_with_no_layer": 0.207}, "r2SCAN": {"vacuum_step_hafnia_less_silica_eV": -0.979, "slab_gap_eV": 4.053, "highest_filled_state_shares": {"O": 0.96, "Si": 0.0, "Hf": 0.04, "Zr": 0.0}, "lowest_empty_state_shares": {"O": 0.34, "Si": 0.02, "Hf": 0.08, "Zr": 0.57}, "threshold_shift_V": -1.496, "largest_force_left_eV_per_angstrom": 0.666, "dopants": {"Zr": {"effective_coordination_number": 4.53, "oxygen_bond_angstrom": 2.049, "share_of_its_oxygens_on_Si": 0.25, "share_of_its_oxygens_on_Hf": 0.62}}, "Si_O_Si_bridges": 45, "oxygens_on_one_Si": 6, "O_O_bonds": 0}, "structure_from_the_learned_potentials": {"cell_angstrom": [10.5, 10.5, 28.0], "elements": "O O O O O O Si Si Si O O O Si O Si Si Si Si O O O O O Si O O O Si O O Si O O O Si O O O Si O O Si O O O O O Si Si O Si O O O O O Si O O Si O Si O Si Si Si O O Si O O O O Hf Hf O Hf Hf O O Hf O O O Hf O O O O O O O Hf O Hf O O O O O Hf Hf O O O Hf Hf Hf O Hf O Hf O O O Hf O Hf O O O O O Hf O O O O O Hf O O Hf O Hf O O O Hf O O Hf Hf O O O Zr O O Zr O O O O Zr Zr", "tags": "110011000000110100011000011101011011011011000001000010111000010101010111122221121222212121222121212221222112111121121212212111122212111111112212111111111111", "positions_angstrom": [[9.245, 7.164, 12.889], [2.956, 5.511, 10.915], [2.245, 6.961, 6.037], [9.739, 0.756, 5.25], [1.34, 1.036, 11.33], [7.052, 10.431, 10.258], [4.377, 3.445, 6.818], [8.325, 4.834, 6.599], [2.793, 5.748, 6.965], [3.972, 4.904, 6.186], [1.731, 2.239, 8.888], [9.006, 8.667, 5.578], [5.835, 10.475, 13.456], [5.54, 9.173, 12.501], [6.05, 4.673, 8.826], [7.93, 0.655, 11.403], [5.438, 9.182, 6.654], [8.047, 7.608, 6.375], [8.058, 1.578, 7.021], [3.49, 2.524, 11.146], [4.077, 7.834, 10.541], [2.16, 9.079, 7.788], [0.265, 2.458, 6.827], [9.608, 6.411, 8.61], [4.755, 3.789, 8.378], [7.192, 4.006, 9.74], [0.49, 6.093, 11.434], [0.372, 10.185, 11.281], [3.973, 8.956, 5.979], [8.465, 4.717, 11.985], [6.451, 1.424, 6.899], [8.378, 2.196, 11.179], [1.332, 4.555, 13.237], [10.213, 9.863, 7.457], [9.37, 6.09, 11.676], [1.133, 3.639, 10.864], [1.187, 9.284, 5.38], [5.397, 5.856, 9.699], [4.635, 2.647, 12.326], [9.506, 5.06, 7.711], [9.001, 6.356, 10.111], [1.588, 4.96, 11.696], [5.422, 9.258, 8.298], [1.712, 4.614, 7.437], [3.032, 2.526, 6.704], [6.487, 8.022, 6.248], [5.645, 2.652, 6.187], [3.864, 6.398, 9.852], [9.346, 2.083, 6.161], [3.34, 6.514, 8.278], [2.411, 8.58, 6.252], [6.914, 4.845, 7.445], [7.239, 0.559, 12.869], [8.411, 7.38, 7.984], [0.741, 9.388, 9.953], [9.31, 10.378, 11.287], [1.984, 2.34, 10.499], [0.404, 7.352, 8.381], [8.251, 6.157, 5.662], [1.647, 2.975, 7.459], [6.047, 0.08, 6.095], [4.303, 9.15, 11.425], [5.942, 1.275, 8.432], [7.545, 3.578, 11.238], [10.173, 9.781, 5.836], [5.726, 10.462, 9.336], [8.738, 3.546, 5.677], [4.497, 10.408, 10.385], [0.667, 8.96, 8.401], [6.094, 3.111, 11.836], [3.041, 9.408, 12.339], [7.206, 6.636, 17.052], [1.921, 9.842, 15.209], [2.101, 4.457, 21.217], [9.098, 4.451, 21.224], [0.349, 0.316, 20.926], [0.354, 7.04, 22.319], [7.386, 8.146, 18.548], [5.588, 6.925, 18.971], [7.352, 5.566, 20.939], [7.393, 2.67, 18.519], [7.352, 0.317, 20.933], [5.604, 5.897, 22.75], [0.334, 3.037, 20.735], [3.85, 1.788, 22.318], [0.889, 7.082, 15.684], [2.099, 0.648, 22.736], [5.722, 10.328, 15.023], [5.598, 3.085, 22.703], [1.953, 1.777, 18.23], [2.109, 8.34, 22.682], [3.868, 8.29, 20.73], [0.346, 1.789, 22.318], [7.224, 4.12, 17.156], [3.859, 7.043, 22.318], [3.872, 6.5, 17.077], [9.105, 8.338, 22.696], [0.29, 9.986, 17.304], [2.105, 5.901, 22.742], [2.093, 3.087, 22.685], [5.605, 9.702, 21.214], [0.256, 8.467, 18.656], [9.101, 0.642, 22.743], [3.854, 0.317, 20.924], [5.609, 8.339, 22.693], [5.711, 0.104, 17.107], [5.613, 5.465, 17.586], [5.604, 4.452, 21.226], [1.874, 7.114, 18.551], [3.859, 2.802, 18.57], [2.208, 4.178, 19.066], [8.846, 5.341, 17.103], [5.596, 0.642, 22.741], [5.651, 9.424, 18.996], [3.847, 1.393, 16.57], [7.348, 1.789, 22.326], [3.936, 9.352, 17.124], [9.1, 9.702, 21.216], [0.324, 4.469, 17.171], [9.107, 5.895, 22.747], [3.858, 3.038, 20.737], [5.538, 1.615, 18.637], [3.856, 5.564, 20.934], [2.282, 0.032, 17.143], [9.04, 4.227, 19.037], [10.04, 1.988, 15.535], [5.547, 4.166, 19.148], [9.092, 3.086, 22.701], [7.346, 3.035, 20.74], [2.103, 9.706, 21.21], [9.339, 4.964, 15.196], [0.351, 5.563, 20.933], [3.87, 8.025, 18.627], [4.329, 3.65, 13.541], [0.376, 3.06, 18.657], [7.272, 1.471, 16.812], [7.415, 9.479, 17.095], [9.28, 9.468, 15.07], [1.902, 5.936, 16.932], [2.065, 2.072, 14.339], [0.348, 8.288, 20.733], [7.357, 7.042, 22.325], [3.602, 3.0, 15.247], [7.358, 8.287, 20.735], [4.62, 1.134, 13.07], [9.011, 9.363, 19.197], [9.073, 0.494, 16.506], [4.397, 3.875, 16.935], [2.194, 9.546, 19.04], [0.368, 3.748, 14.906], [0.607, 9.581, 12.789], [9.31, 1.755, 18.319], [9.446, 7.046, 18.112], [2.233, 4.347, 15.66], [10.373, 8.197, 14.259], [2.237, 0.226, 13.563]]}, "structure_after_r2SCAN": {"cell_angstrom": [10.5, 10.5, 28.0], "elements": "O O O O O O Si Si Si O O O Si O Si Si Si Si O O O O O Si O O O Si O O Si O O O Si O O O Si O O Si O O O O O Si Si O Si O O O O O Si O O Si O Si O Si Si Si O O Si O O O O Hf Hf O Hf Hf O O Hf O O O Hf O O O O O O O Hf O Hf O O O O O Hf Hf O O O Hf Hf Hf O Hf O Hf O O O Hf O Hf O O O O O Hf O O O O O Hf O O Hf O Hf O O O Hf O O Hf Hf O O O Zr O O Zr O O O O Zr Zr", "tags": "110011000000110100011000011101011011011011000001000010111000010101010111122221121222212121222121212221222112111121121212212111122212111111112212111111111111", "positions_angstrom": [[9.066, 7.437, 12.818], [2.851, 5.544, 10.893], [2.245, 6.961, 6.037], [9.739, 0.756, 5.25], [1.209, 1.158, 11.321], [6.89, 10.524, 10.322], [4.377, 3.445, 6.818], [8.325, 4.834, 6.599], [2.793, 5.748, 6.965], [3.972, 4.904, 6.186], [1.731, 2.239, 8.888], [9.006, 8.667, 5.578], [5.715, 10.584, 13.302], [5.423, 9.246, 12.407], [6.05, 4.673, 8.826], [7.85, 0.763, 11.375], [5.438, 9.182, 6.654], [8.047, 7.608, 6.375], [8.058, 1.578, 7.021], [3.344, 2.684, 11.065], [4.038, 7.823, 10.514], [2.16, 9.079, 7.788], [0.265, 2.458, 6.827], [9.608, 6.411, 8.61], [4.755, 3.789, 8.378], [7.262, 4.091, 9.709], [0.448, 6.027, 12.002], [0.258, 10.284, 11.188], [3.973, 8.956, 5.979], [8.333, 4.858, 12.042], [6.451, 1.424, 6.899], [8.307, 2.317, 11.257], [1.545, 3.964, 13.056], [10.213, 9.863, 7.457], [9.309, 6.204, 11.802], [0.956, 3.793, 10.605], [1.187, 9.284, 5.38], [5.356, 5.816, 9.731], [4.545, 2.74, 12.181], [9.506, 5.06, 7.711], [9.226, 6.348, 10.166], [1.549, 4.87, 11.691], [5.422, 9.258, 8.298], [1.712, 4.614, 7.437], [3.032, 2.526, 6.704], [6.487, 8.022, 6.248], [5.645, 2.652, 6.187], [3.826, 6.383, 9.852], [9.346, 2.083, 6.161], [3.34, 6.514, 8.278], [2.411, 8.58, 6.252], [6.914, 4.845, 7.445], [7.189, 0.612, 12.846], [8.411, 7.38, 7.984], [0.741, 9.443, 9.93], [9.22, 10.532, 11.024], [1.841, 2.45, 10.471], [0.404, 7.352, 8.381], [8.251, 6.157, 5.662], [1.647, 2.975, 7.459], [6.047, 0.08, 6.095], [4.188, 9.174, 11.346], [5.942, 1.275, 8.432], [7.487, 3.706, 11.246], [10.173, 9.781, 5.836], [5.633, 10.484, 9.326], [8.738, 3.546, 5.677], [4.328, 10.414, 10.274], [0.667, 8.96, 8.401], [5.982, 3.235, 11.679], [2.9, 9.415, 12.234], [7.112, 7.014, 16.605], [1.622, 9.543, 14.936], [1.948, 4.821, 20.803], [8.945, 4.815, 20.809], [0.196, 0.68, 20.512], [0.201, 7.405, 21.904], [7.255, 8.44, 18.197], [5.467, 7.268, 18.538], [7.199, 5.93, 20.524], [7.221, 3.082, 18.15], [7.199, 0.681, 20.518], [5.45, 6.261, 22.336], [0.18, 3.402, 20.32], [3.697, 2.152, 21.904], [0.285, 7.359, 16.215], [1.946, 1.012, 22.321], [5.477, 10.509, 14.846], [5.444, 3.449, 22.289], [1.817, 2.135, 17.893], [1.956, 8.705, 22.268], [3.715, 8.654, 20.316], [0.192, 2.153, 21.903], [7.168, 4.521, 16.74], [3.706, 7.407, 21.904], [3.649, 6.747, 16.805], [8.952, 8.702, 22.281], [0.148, 10.372, 16.95], [1.952, 6.265, 22.327], [1.939, 3.451, 22.27], [5.451, 10.066, 20.8], [0.1, 8.676, 18.151], [8.948, 1.007, 22.329], [3.7, 0.681, 20.51], [5.456, 8.703, 22.279], [5.525, 0.44, 16.875], [5.507, 5.83, 17.137], [5.45, 4.816, 20.812], [1.788, 7.427, 18.43], [3.809, 3.084, 18.22], [2.053, 4.62, 18.603], [8.781, 5.781, 16.79], [5.442, 1.006, 22.327], [5.446, 9.767, 18.635], [3.839, 1.737, 16.482], [7.195, 2.153, 21.911], [3.739, 9.67, 16.725], [8.947, 10.066, 20.802], [0.083, 4.546, 16.838], [8.954, 6.259, 22.333], [3.705, 3.402, 20.323], [5.456, 1.964, 18.451], [3.703, 5.929, 20.519], [2.108, 0.386, 16.738], [8.885, 4.537, 18.664], [9.728, 2.242, 15.283], [5.439, 4.535, 18.717], [8.938, 3.45, 22.287], [7.193, 3.4, 20.326], [1.949, 10.071, 20.796], [9.382, 5.403, 14.818], [0.197, 5.927, 20.518], [3.699, 8.362, 18.238], [4.26, 3.722, 13.41], [0.121, 3.182, 18.308], [7.053, 1.82, 16.51], [7.24, 9.808, 16.761], [9.106, 9.676, 14.88], [1.787, 5.948, 17.071], [1.979, 1.741, 14.798], [0.195, 8.652, 20.318], [7.203, 7.407, 21.911], [3.323, 3.272, 15.051], [7.205, 8.651, 20.321], [4.543, 1.209, 12.796], [8.908, 9.723, 18.732], [8.807, 0.708, 16.322], [4.296, 4.191, 16.556], [2.031, 9.9, 18.598], [0.124, 3.918, 14.723], [0.395, 9.68, 12.681], [9.056, 2.001, 18.077], [9.082, 7.274, 18.168], [2.01, 4.684, 15.41], [10.224, 8.339, 14.321], [2.045, 0.169, 13.46]]}, "run_times": ["melt and quench of 2 cells with the learned potential PET-MAD, 64 runs (156 atoms): 1,876 to 5,556 s each on 4 vCPUs (AMD EPYC, Intel Xeon).", "r²SCAN relaxation, 128 runs (156 atoms): 100 to 693 s each on 16 vCPUs (AMD EPYC, Intel Xeon).", "HSE06 single point, 4 runs (156 atoms): 367 to 879 s each on 16 vCPUs (AMD EPYC, Intel Xeon)."]}